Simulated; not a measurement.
{"material": "amorphous Ta₆₉Ti₁₉Sr₁₂ oxide", "family": "amorphous high-κ oxides", "design": {"base": "Ta", "second": "Ti", "second_percent": 19, "third": "Sr", "third_percent": 12, "fourth": null, "fourth_percent": 0, "nitrogen": 0}, "nominal_atomic_percent": {"O": 68.99, "Sr": 3.72, "Ta": 21.4, "Ti": 5.89}, "method": "The learned potential PET-MAD-S 1.6 cooled 6 melts of about 103 atoms (starting temperature 3900 to 4400 K) at 86 to 97 K/ps, with its pressure corrected to DFT's, to 45% of their starting temperature, and then to 300 K in a few ps. r²SCAN+rVV10 then relaxed each glass's atoms and volume at 0 K. Springs kept the hot anions from pairing. So fast a quench leaves more disorder than a real glass has, and the composition may really crystallise or unmix. VASP then calculated the cells in r²SCAN+rVV10 at one k-point, without spin. A cell counts as relaxed if no force is over 0.15 eV/Å. A learned potential proposes how the ions follow a strain or a field, and directions in which it slides are pinned. That can leave one cell's modulus a fifth too high. The moduli are Voigt's averages, an upper bound. Neighbours are counted within 1.32 times the cation's usual distance to its three nearest anions, and their means are over the cations. The mean bond length averages each kind of bond's median. The formation energy is from the elements' crystals and molecules, whose runs had their own cutoff and k-meshes, with no correction. The electrons' responses are plain r²SCAN's. The spectrum is of independent electrons on a finer mesh, with the empty bands raised by HSE06's shift. Tauc's line is fitted where α is 30,000 to 200,000 per cm, and no gap is given where it ends well below the cells' lowest transitions. The index is at 633 nm, from ε∞ in a finite field, with that spectrum's dispersion.", "check_against_measurements": {"summary": "Against measurements on dense films and bulk glasses of oxides and oxynitrides, this method's mean error, and its root-mean-square error in a change, were: density 1% low and 5% (45 cases); Young's modulus 18% low and 21% (29 cases); index 1% high and 3% (34 cases); dielectric constant κ 3% low and 37% (76 cases); Tauc gap 13% low and 23% (31 cases, and 1 with no value). Over amorphous materials of all sorts, they were 1% high and 2% for 50 bond lengths, and 1% high and 13% for 53 coordination numbers. No formation energy or thermal conductivity was compared.", "properties": {"density": {"bar": "met", "least_change_taken_as_resolved": "12%"}, "Young's modulus": {"bar": "missed, with an error in a change of 21% (23% among films), against a bar of 11% and 64% for predicting no change", "least_change_taken_as_resolved": "26%"}, "refractive index": {"bar": "missed, with an error in a change of 4.1% among films, against a bar of 3.5% and 19% for predicting no change", "least_change_taken_as_resolved": "7%"}, "dielectric constant κ": {"bar": "missed, with an error in a change of 37% (45% among films), against a bar of 15% and 90% for predicting no change", "least_change_taken_as_resolved": "57%"}, "Tauc gap": {"bar": "missed, with an error in a change of 23%, against a bar of 9% and 39% for predicting no change", "least_change_taken_as_resolved": "26%"}, "mean bond length": {"bar": "missed, with an error in a change of 2.7% among films, against a bar of 2% and 22% for predicting no change", "least_change_taken_as_resolved": "4%"}, "mean coordination number": {"bar": "missed, with an error in a change of 13% (15% among films), against a bar of 10% and 69% for predicting no change", "least_change_taken_as_resolved": "17%"}}}, "density_g_per_cm3": {"mean": 6.703, "standard_error": 0.08, "cells": 6}, "youngs_modulus_gpa": {"mean": 88.069, "standard_error": 5.161, "cells": 6}, "refractive_index": {"mean": 2.097, "standard_error": 0.021, "cells": 4}, "static_dielectric_constant": {"mean": 18.568, "standard_error": 0.825, "cells": 4}, "tauc_gap_ev": {"mean": 4.522, "standard_error": 0.055, "cells": 4}, "mean_coordination": {"mean": 5.869, "standard_error": 0.086, "cells": 6}, "mean_bond_length_angstrom": {"mean": 2.046, "standard_error": 0.009, "cells": 6}, "formation_energy_ev_per_atom": {"mean": -3.128, "standard_error": 0.006, "cells": 6}, "reuss_lower_bound_on_youngs_modulus_gpa": 79.109, "neighbours": {"O": {"Sr": {"number": 0.391, "median_distance_angstrom": 2.578}, "Ta": {"number": 1.795, "median_distance_angstrom": 1.967}, "Ti": {"number": 0.452, "median_distance_angstrom": 1.902}}, "Sr": {"O": {"number": 7.217, "median_distance_angstrom": 2.578}}, "Ta": {"O": {"number": 5.78, "median_distance_angstrom": 1.967}}, "Ti": {"O": {"number": 5.333, "median_distance_angstrom": 1.902}}}, "spectrum": {"note": "Near and below the gap it includes the defect states that so fast a quench leaves.", "photon_energy_ev": [3.5, 4.0, 4.5, 5.0, 5.5, 6.0, 6.5, 7.0, 7.5], "epsilon_2": [0.0, 0.0, 0.041, 0.706, 2.342, 4.146, 4.972, 5.108, 5.007]}, "notes_on_the_results": {"remarks": ["HSE06's highest filled and lowest empty levels at Γ, which may be a defect's, lie 4.52, 4.73, 4.40, 4.75 eV apart in the cells. It puts the six levels on each side of the gap 1.16 eV further apart, on average, than r²SCAN does.", "Tauc's line is fitted to the cells' mean r²SCAN spectrum of independent electrons, raised by that much, where α is 30,000 to 200,000 cm⁻¹. α first reaches 10,000 cm⁻¹ at 4.65 eV and 100,000 cm⁻¹ at 5.10 eV.", "The cells' own indices are 2.099, 2.038, 2.138, 2.110, and those cells' mean density is 6.693 g/cm³."]}, "run_times": ["melt and quench on the learned potential PET-MAD-S 1.6 (with VASP's single points, to correct its pressure), 6 runs (101 to 103 atoms): 7,374 to 8,135 s each on 4 vCPUs (AMD EPYC, Intel Xeon).", "r²SCAN+rVV10 relaxation in VASP, 6 runs (101 to 103 atoms): 681 to 3,503 s each on 16 vCPUs (AMD EPYC, Intel Xeon).", "r²SCAN response to a field in VASP, 4 runs (101 to 103 atoms): 2,038 to 3,167 s each on 16 vCPUs (AMD EPYC, Intel Xeon).", "r²SCAN+rVV10 force constants in VASP, 4 runs (101 to 103 atoms): 759 to 987 s each on 16 vCPUs (AMD EPYC, Intel Xeon).", "r²SCAN+rVV10 elastic constants in VASP, 6 runs (101 to 103 atoms): 1,144 to 2,210 s each on 16 vCPUs (AMD EPYC, Intel Xeon).", "HSE06 levels in VASP, 4 runs (101 to 103 atoms): 223 to 491 s each on 16 vCPUs (AMD EPYC, Intel Xeon).", "r²SCAN optical spectrum in VASP, 4 runs (101 to 103 atoms): 875 to 1,400 s each on 16 vCPUs (AMD EPYC)."]}